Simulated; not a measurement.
{"formula": "La2O3", "space_group": "R-3c", "property": "Seebeck coefficient against doping and temperature", "of": {"carriers": "electrons"}, "method": {"name": "Boltzmann equation at a constant relaxation time, on r²SCAN's bands with spin–orbit coupling", "program": "The DFT code and BoltzTraP2 26.3.1", "known_error": "In our only tests with gaps over 1 eV in r²SCAN, on three oxides and TiCoSb, whose gaps reach 2.2 eV, it fell short of all 14 measured coefficients, typically by a third."}, "notes": ["BoltzTraP2 interpolated the bands from 206 k-points that symmetry leaves distinct, and misses further points near the edges by about 2 meV.", "Each mass is that of one parabolic band with as many electrons and the same conductivity or Seebeck coefficient.", "The values without an axis are for grains of all orientations side by side.", "While one sign of carrier conducts, the coefficient depends on how the relaxation time changes with energy, and not on its length. The second set of values has scattering in proportion to the density of states, which in doped crystals missed measurements by more, nearly always falling short, and sometimes had the wrong sign.", "Doping only moves the Fermi level in the static crystal's bands, which is crude at 10²¹ per cm³. Phonon drag and polarons are left out, and whether the crystal can be so doped or so heated isn't calculated.", "The remaining notes are on the crystal's structure and ground state.", "The gap in r²SCAN is typically 20 to 30% too narrow, by our tests."], "structure": {"cell": {"a": 6.251, "c": 15.628}, "sites": [["La", "12c", 0, 0, 0.1374], ["O", "18e", 0.2856, 0, 0.25]], "relaxed_in": "r²SCAN", "starting_structure": "a calculated one from the Alexandria database"}, "values": {"net_doping_per_cm3": [1e+18, 1e+19, 1e+20, 1e+21], "seebeck_coefficient_microvolt_per_K": {"300 K": [-439, -246, -89, -48], "600 K": [-542, -346, -171, -94], "900 K": [-638, -442, -258, -140]}, "seebeck_coefficient_with_scattering_by_density_of_states_microvolt_per_K": {"300 K": [-383, -194, -48, 68], "600 K": [-474, -278, -98, 39], "900 K": [-545, -347, -158, -1]}, "seebeck_coefficient_by_axis_microvolt_per_K": {"a": {"300 K": [-435, -242, -83, -30], "600 K": [-530, -334, -155, -88], "900 K": [-624, -428, -245, -143]}, "c": {"300 K": [-443, -250, -95, -55], "600 K": [-554, -358, -184, -97], "900 K": [-650, -453, -268, -138]}}, "conductivity_over_relaxation_time_1e18_per_ohm_m_s": {"300 K": [0.043, 0.42, 3.8, 18], "600 K": [0.035, 0.35, 3.1, 15], "900 K": [0.024, 0.23, 2.1, 13]}, "conductivity_over_relaxation_time_by_axis_1e18_per_ohm_m_s": {"a": {"300 K": [0.032, 0.32, 2.7, 8.0], "600 K": [0.025, 0.25, 2.1, 8.1], "900 K": [0.016, 0.15, 1.4, 7.3]}, "c": {"300 K": [0.064, 0.63, 5.9, 37], "600 K": [0.056, 0.55, 5.1, 30], "900 K": [0.039, 0.39, 3.6, 23]}}, "fermi_level_above_the_conduction_band_bottom_eV": {"300 K": [-0.07, 0.0, 0.11, 0.32], "600 K": [-0.2, -0.08, 0.07, 0.27], "900 K": [-0.38, -0.19, -0.01, 0.21]}, "conductivity_mass_in_electron_masses": {"300 K": [0.66, 0.67, 0.74, 1.6], "600 K": [0.8, 0.81, 0.91, 1.8], "900 K": [1.2, 1.2, 1.3, 2.2]}, "seebeck_mass_in_electron_masses": {"300 K": [0.65, 0.66, 0.68, 1.6], "600 K": [0.73, 0.74, 0.8, 1.7], "900 K": [1.0, 1.0, 1.1, 1.9]}, "highest_power_factor_over_relaxation_time_1e10_W_per_m_K2_s": {"300 K": 4.0, "600 K": 14, "900 K": 25}, "doping_at_that_power_factor_per_cm3": {"300 K": 1e+21, "600 K": 1e+21, "900 K": 1e+21}, "seebeck_coefficient_at_that_power_factor_microvolt_per_K": {"300 K": -48, "600 K": -94, "900 K": -140}, "with_a_coefficient_of_at_least_100_microvolt_per_K": {"highest_power_factor_over_relaxation_time_1e10_W_per_m_K2_s": {"300 K": 3.3, "600 K": 11}, "doping_at_that_power_factor_per_cm3": {"300 K": 4e+19, "600 K": 6e+20}, "seebeck_coefficient_at_that_power_factor_microvolt_per_K": {"300 K": -138, "600 K": -100}}, "gap_of_these_bands_eV": 4.21}, "ground_state": {"method": "r²SCAN", "program": "dft", "energy_above_hull_meV_per_atom": 51, "magnetic_order": "none"}, "notes_on_the_results": {"notes": ["The bands have a gap of 4.21 eV, against a gap of 4.22 eV without spin–orbit coupling. r²SCAN puts empty f bands too low and filled ones too high, so these results would be unreliable if the narrow f bands of La lay near a band edge, which this calculation doesn't tell.", "Within 0.3 eV of their bottom, the conduction bands have minima at Γ (one valley).", "The highest power factor is sought among the dopings of 10¹⁷ to 10²¹ per cm³ that give the coefficient the carriers' own sign, and leave the Fermi level within 0.5 eV of the gap. At 300, 600 and 900 K it is still rising at one of those limits. At 300 and 600 K its coefficient is under 100 μV/K in size, so the carriers' own conduction of heat would leave a poor thermoelectric.", "The remaining notes are on the crystal's structure and ground state.", "The crystal lies 51 meV per atom above another structure of this formula, one from the Materials Project in space group P-3m1."]}, "run_times": {"this_property": ["r²SCAN+SOC single point with band energies, 3 runs (10 atoms, 4×4×4 k-mesh): from 6 s (bands at 32 k-points) to 42 s (bands at 151 k-points) on 16 vCPUs, summing to 56 s.", "BoltzTraP2, band interpolation and Boltzmann transport (10 atoms, 17 bands, 206 irreducible k-points): 10 s on 4 vCPUs (AMD EPYC).", "BoltzTraP2, band interpolation and search for valleys (10 atoms, 17 bands, 206 irreducible k-points): 3 s on 4 vCPUs (AMD EPYC).", "Together these used 16 vCPU-minutes."]}}